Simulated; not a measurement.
{"formula": "GeS2", "space_group": "P2_1/c", "property": "point defect", "of": {"defect": "As on Ge's site", "site": ["Ge", "4e", 0.3399, 0.5026, 0.7045]}, "method": {"name": "HSE06 supercell at one k-point, with the atoms held where r²SCAN+rVV10 left them after a search in PBEsol, and corrected for its size", "program": "VASP 6.6.1, with our DFT code for the band gap and the permittivities, and pydefect 0.10.1 for the correction", "known_error": "Twenty donors' levels were 0.13 eV from measured ones on average, but the eight deeper than 0.1 eV were 0.3 off and the worst 1.2."}, "notes": ["Only the nearest neighbours are listed, so longer bonds may be left out.", "The remaining notes are on the crystal's structure and ground state.", "A real form can lie above another if it is made at high pressure or temperature. DFT can also misrank two forms, as r²SCAN puts rutile above anatase, and hcp Co above bcc.", "The gap in r²SCAN+rVV10 is typically 20 to 30% too narrow, by our tests."], "caution": "Some of these results are doubtful; see the notes after them.", "structure": {"cell": {"a": 6.719, "b": 16.122, "c": 11.445, "beta": 90.79}, "sites": [["Ge", "4e", 0.1576, 0.1527, 0.279], ["Ge", "4e", 0.1734, 0.6925, 0.7761], ["Ge", "4e", 0.329, 0.1516, 0.7208], ["Ge", "4e", 0.3399, 0.5026, 0.7045], ["S", "4e", 0.0731, 0.1691, 0.5998], ["S", "4e", 0.1686, 0.6772, 0.2133], ["S", "4e", 0.1763, 0.6091, 0.622], ["S", "4e", 0.2213, 0.0364, 0.3779], ["S", "4e", 0.2727, 0.1129, 0.1053], ["S", "4e", 0.3293, 0.2442, 0.8633], ["S", "4e", 0.3332, 0.0257, 0.8006], ["S", "4e", 0.4202, 0.6677, 0.9019]], "relaxed_in": "r²SCAN+rVV10", "starting_structure": "a measured one from the Crystallography Open Database"}, "values": {"host_band_gap_eV": 3.47, "stable_charges": [1, 0, -1], "transition_levels": [{"charges": "+1/0", "above_valence_band_eV": 1.82, "below_conduction_band_eV": 1.65}, {"charges": "0/-1", "above_valence_band_eV": 2.28, "below_conduction_band_eV": 1.19}]}, "ground_state": {"method": "r²SCAN+rVV10", "program": "our DFT code", "energy_above_hull_meV_per_atom": 8, "magnetic_order": "none"}, "notes_on_the_results": {"notes": ["Charges from +1 to −1 were calculated, in a supercell of 96 atoms whose images lie 13.2 Å apart. There, at one mean-value k-point, away from Γ, VASP relaxed eleven defect structures with PBEsol, and then, with r²SCAN+rVV10, the best at each charge that the defect held. A relaxation stops, often at its first step in the second functional, once it is predicted to gain under 4 meV more in the first or 8 meV in the second, and that gain is counted. One that runs out of steps may have up to 50 meV left. The size correction (after Kumagai and Oba) uses a static permittivity of 4.2 to 8.0 by axis. Of three sites it is on the one that is lowest at a charge of +1, by 0.10 and 0.12 eV in PBEsol. Its other charges were started only there, and on another site its levels may differ. Of the four sites that Ge has, only three were calculated.", "VASP then ran HSE06 on three of the defect's structures and on the perfect cell, with the atoms held. Those are the states that were stable in r²SCAN or might become so, and the hybrid hasn't tested any other charge. The valence-band top is the perfect cell's highest level, moved by r²SCAN's step from its k-point to the true top, and the gap of 3.5 eV is HSE06's by our DFT code.", "As the Fermi level rises through the gap, the defect's charge goes from +1 to 0, then −1. (+1/0) lies 1.82 eV above the valence-band top and 1.65 eV below the conduction-band bottom. (0/−1) lies 2.28 eV above the valence-band top and 1.19 eV below the conduction-band bottom.", "Counting from the valence-band top, the study from r²SCAN+rVV10's energies, in the same gap, has (+1/0) at 1.62 eV; (0/−1) at 2.16 eV.", "At a charge of +1, it has 4 S at 2.20 Å, where Ge had 4 S at 2.23 Å. At a charge of 0, with one unpaired electron and 91% of the atoms' spin on three S and one As, it has 4 S at 2.25 to 2.40 Å, where Ge had 4 S at 2.23 Å, and lies 0.3 Å off the site. At a charge of −1, it has 4 S at 2.28 to 2.61 Å, where Ge had 4 S at 2.23 Å, and lies 0.4 Å off the site, and one S atom has moved 0.7 Å away from the defect's site.", "HSE06 often makes so wide a gap too narrow, by a few tenths of an eV or, in the widest, by over 2 eV, so levels may lie further from one edge or both than is given, and one just inside the true gap may be missed.", "The remaining notes are on the crystal's structure and ground state.", "The crystal lies 8 meV per atom above another structure of this formula, a measured one (COD 1528803) in space group I-42d, whose strongest bonds, judged by their lengths, form a three-dimensional network."]}, "run_times": {"this_property": ["Our DFT code, r²SCAN single point, 2 runs (48 atoms): 10 s (8 k-points) and 20 s (36 k-points) on 16 vCPUs (AMD EPYC).", "Our DFT code, r²SCAN single point with band energies, 3 runs (48 atoms): from 15 s (8 k-points, bands at 15 k-points) to 27 s (8 k-points, bands at 37 k-points) on 16 vCPUs (AMD EPYC), summing to 63 s.", "Our DFT code, HSE06 single point with band energies (48 atoms, 4 k-points, bands at 2 k-points): 3.3 min on 32 vCPUs (AMD EPYC).", "Our DFT code, r²SCAN DFPT Γ-point phonons, permittivity and Born charges with their ground state (48 atoms, 16 k-points, 16-point k-mesh for the density and further k-points of its own for the field's response): 8.4 min on 16 vCPUs (AMD EPYC).", "pydefect, finite-size charge corrections, 12 runs: 2 to 3 s each on 4 vCPUs (Intel Xeon), summing to 29 s.", "Its runs, timed or not, include those on the perfect crystal, and the semilocal search for the defect's structures."]}}